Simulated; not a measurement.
{"formula": "KBaGdMo3O12", "space_group": "C2", "property": "Mössbauer parameters", "of": {"nucleus": "155Gd"}, "method": {"name": "r²SCAN", "program": "dft", "known_error": "In our tests its isomer shifts missed 17 measured ones by 0.02 mm/s on average, of a range of 0.7."}, "notes": ["The parameters are for atoms at rest. Velocities are for the γ ray of 86.5 keV. The coupling is eQVzz, for the ground level's tabulated quadrupole moment Q of +1270 mb (Stone, IAEA, INDC(NDS)-0833, 2021). A site's number counts its element's sites in the structure's order.", "The isomer shift is against a source in SmPd₃, from the density at the nucleus by a straight line that is fitted to the measured shifts of 17 sites. Thirteen of those sites are in closely related silicides, and none is in an oxide. In our tests on three metals, Vzz was 0.4 to 1.6 times the measured one.", "Spin–orbit coupling is left out, which can move the gradients at and beside Gd. In our tests it moved some heavy elements' by next to nothing, and Bi's in Bi₂Se₃ by over half.", "The gradients are those of the magnetic state, whose order, uneven filling of the orbitals or slight distortion can give a site a gradient or an asymmetry that the structure's symmetry forbids.", "Where the asymmetry is near 1, the signs and Vzz's axis say little.", "The remaining notes are on the crystal's structure and ground state.", "In a wide-gap oxide of Ti, V, Nb, Ta, Mo or W, the gap in r²SCAN is typically 0 to 15% below the measured edge of absorption, by our tests.", "r²SCAN can choose the wrong magnetic order, or give one to a crystal that really has none."], "caution": "The crystal's structure or ground state is in some doubt; see the notes after the results.", "structure": {"cell": {"a": 17.483, "b": 12.17, "c": 5.333, "beta": 106.06}, "sites": [["K", "4c", 0.1643, -0.0018, 0.168], ["Ba", "4c", 0.1669, 0.249, 0.6758], ["Gd", "2a", 0, 0.7498, 0], ["Gd", "2b", 0, 0.51, 0.5], ["Mo", "2a", 0, 0.2774, 0], ["Mo", "2b", 0, 0.98, 0.5], ["Mo", "4c", 0.1566, 0.7368, 0.6486], ["Mo", "4c", 0.1558, 0.5154, 0.1503], ["O", "4c", 0.0407, 0.356, 0.7823], ["O", "4c", 0.0401, 0.8977, 0.2883], ["O", "4c", 0.076, 0.6644, 0.4051], ["O", "4c", 0.0759, 0.5871, 0.9071], ["O", "4c", 0.0769, 0.0648, 0.6795], ["O", "4c", 0.0781, 0.1949, 0.178], ["O", "4c", 0.11, 0.4366, 0.3527], ["O", "4c", 0.1107, 0.8135, 0.8499], ["O", "4c", 0.205, 0.4258, 0.9949], ["O", "4c", 0.2074, 0.8246, 0.4931], ["O", "4c", 0.2271, 0.5964, 0.3661], ["O", "4c", 0.2288, 0.6575, 0.8679]], "relaxed_in": "r²SCAN", "starting_structure": "a calculated one from the Materials Project"}, "values": {"sites": {"Gd1": {"isomer_shift_mm_per_s": 0.59, "quadrupole_coupling_mm_per_s": 3.42, "Vzz_1e21_V_per_m2": 7.76, "asymmetry": 0.99}, "Gd2": {"isomer_shift_mm_per_s": 0.59, "quadrupole_coupling_mm_per_s": -3.81, "Vzz_1e21_V_per_m2": -8.67, "asymmetry": 0.75, "Vzz_axis": "along b"}}, "mean_isomer_shift_mm_per_s": 0.59}, "ground_state": {"method": "r²SCAN", "program": "dft", "energy_above_hull_meV_per_atom": 0, "magnetic_order": "ferrimagnetic", "kind_of_order_is_decided_in_this_method": false}, "notes_on_the_results": {"notes": ["At Gd1 the asymmetry is so near 1 that the quadrupole coupling and Vzz have no sign.", "No hyperfine field is given, since in our tests at Eu and Gd its contact part was 3 to 8 times the whole measured field.", "The remaining notes are on the crystal's structure and ground state.", "The magnetic order is undecided, since the lowest states are too close to rank with confidence. Its opposed Gd moments are equal, as in an antiferromagnet, and it counts as ferrimagnetic only because no symmetry relates their sites."]}, "run_times": {"this_property": ["r²SCAN single point with electric field gradients (36 atoms, 80 k-points, spin-polarised): 3.1 min on 16 vCPUs (Intel Xeon)."]}}